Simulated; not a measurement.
{"formula": "Cs2MnAlTe4", "space_group": "Fddd", "property": "altermagnetism and spin splitting", "method": {"name": "r²SCAN+rVV10", "program": "dft", "known_error": "Its classing of a given order agreed with a second analysis for all 137 antiferromagnets in our tests, so it is as sure as the calculated order and structure."}, "notes": ["These values belong to the calculated collinear order, which may well not be the real one, and another order would have others.", "The values leave out spin–orbit coupling.", "The remaining notes are on the crystal's structure and ground state.", "r²SCAN+rVV10 can choose the wrong magnetic order, or give one to a crystal that really has none."], "caution": "The crystal's structure or ground state is in some doubt; see the notes after the results.", "structure": {"origin_choice": 2, "cell": {"a": 6.732, "b": 13.377, "c": 27.324}, "sites": [["Cs", "16g", 0.125, 0.125, 0.443], ["Mn", "8a", 0.125, 0.125, 0.125], ["Al", "8b", 0.125, 0.125, 0.625], ["Te", "32h", 0.1223, 0.2821, 0.9335]], "relaxed_in": "r²SCAN+rVV10", "starting_structure": "a calculated one from the Alexandria database"}, "values": {"is_altermagnet": false, "largest_spin_moment_within_a_sphere_μB": 3.96}, "ground_state": {"method": "r²SCAN+rVV10", "program": "dft", "energy_above_hull_meV_per_atom": 64, "magnetic_order": "antiferromagnetic"}, "notes_on_the_results": {"notes": ["In the calculated order, spins are opposed in all of the Mn–Mn pairs at 6.73 Å and in half at 7.49 Å. The real crystal's pattern can be another.", "It isn't an altermagnet, since a translation takes one spin's atoms to the other's, which makes the two spins' bands the same at every k-point. None of the orders that were searched is one.", "The remaining notes are on the crystal's structure and ground state.", "The ground state's band edges weren't searched for again with spin–orbit coupling, so its gap with that may be too wide.", "Calculated moments can open a gap as narrow as this crystal's in one that is really a metal, as r²SCAN's do in TaSe₂, though a real gap may also be wider."]}}